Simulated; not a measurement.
{"formula": "CaCoNi2Ga4", "space_group": "R-3m", "property": "magnetic ground state among collinear orders", "method": {"name": "r²SCAN", "program": "dft", "known_error": "On metals of V to Ni other than oxides and halides in our tests, it told rightly whether a magnet has a net moment or is an antiferromagnet in 82 of 96, made strong magnets' net moments 14% too large on average, and gave moments to 13 of 22 that have no magnetic order. Its competing phases and elements may have used any of our builds. Put on one zero, their energies agreed within 0.13 meV per atom in nine of ten, but about one magnetic run in fifty ended in another state."}, "notes": ["The moments are spins alone, and a site's is that within a sphere whose radius is about 0.4 of its atom's shortest bond.", "The polarisation is averaged over about 0.1 eV.", "Moments that are too large can reverse the polarisation's sign, as they do in iron.", "r²SCAN puts the magnetic metals Cr, Fe and Co too low in energy beside many of their compounds, so one that has been made can seem unstable, most of all where that element is among its competing phases.", "In our tests r²SCAN made most magnetic metals' net moments too large, a few by over half. A weak moment can be several times too large, and even a large one may not be real."], "caution": "Some of these results are doubtful; see the notes after them.", "structure": {"cell": {"a": 4.024, "c": 26.734}, "sites": [["Ca", "3a", 0, 0, 0], ["Co", "3b", 0, 0, 0.5], ["Ni", "6c", 0, 0, 0.2281], ["Ga", "6c", 0, 0, 0.1335], ["Ga", "6c", 0, 0, 0.408]], "relaxed_in": "r²SCAN", "starting_structure": "a calculated one from the Alexandria database"}, "values": {"magnetic_order": "ferromagnetic", "kind_of_order_is_decided_in_this_method": true, "net_moment_μB_per_formula_unit": 1.14, "magnetisation_T": 0.11, "site_moments_μB": {"Co": 1.06, "Ni": 0.12}, "spin_polarisation_at_fermi_level_percent": 2, "list_of_orders": [{"order": "parallel spins", "energy_meV_per_magnetic_atom": 0}, {"order": "spins opposed in none of the Co–Co pairs at 4.02 Å, none at 6.97 Å and half at 9.21 Å", "energy_meV_per_magnetic_atom": 3.7}, {"order": "spins opposed in 2/3 of the Co–Co pairs at 4.02 Å, 1/3 at 6.97 Å and 2/3 at 9.21 Å", "energy_meV_per_magnetic_atom": 4.9}, {"order": "spins opposed in 2/3 of the Co–Co pairs at 4.02 Å, 2/3 at 6.97 Å and 2/3 at 9.21 Å", "energy_meV_per_magnetic_atom": 9.2}]}, "ground_state": {"method": "r²SCAN", "program": "dft", "energy_above_hull_meV_per_atom": 61}, "notes_on_the_results": {"notes": ["By their coarse meshes of k-points, the list's energies can be several meV off.", "This is the lowest state found from seven collinear starts. The list's distances and energies, per Co, are from rougher runs with fewer k-points, on the structure relaxed from parallel spins. With the two compared states relaxed and with the full k-points, the best other state of short period (spins opposed in 2/3 of the pairs at 4.02 Å, 2/3 at 6.97 Å and 2/3 at 9.21 Å) lies 6.0 meV per Co higher. An order that turns over less often, as with two layers up and two down, or unevenly, as with one spin in four, lies closer to parallel spins, at +5.2 meV per Co with the full k-points, but isn't counted as the best other state. At least one more order whose period is longer than the shortest in its direction lies closer too, and isn't counted either. The list leaves out further states, from +10.9 up.", "By our own fit to the orders' energies, the couplings compete. So a non-collinear order, which this search leaves out, is likely to be lower."]}}